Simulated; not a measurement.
{"formula": "Ca2Au3Sb", "space_group": "Fmmm", "property": "relaxed structure and formation energy", "method": {"name": "r²SCAN", "program": "dft", "known_error": "On alloys and other crystals with few anions or none in our tests, it missed measured formation enthalpies by 0.05 eV per atom and volumes by 1.5% on average. Its competing phases and elements may have used any of our builds. Put on one zero, their energies agreed within 0.13 meV per atom in nine of ten, but about one magnetic run in fifty ended in another state."}, "notes": ["A learned potential took the relaxation's first steps, and DFT finished it. No distortion of lower symmetry was looked for, except any that an order of spins or orbitals brings, so the crystal may be unstable against one.", "The values with spin–orbit coupling rest on a further run, with no atom moved. All the others leave it out.", "The hull is built from a list of measured and predicted phases of these elements, in the same method. Most of those were relaxed by a learned potential and then loosely by DFT, which in a few left the potential's cell as it was.", "In our tests the cohesive energies of 22 transition metals missed by 0.4 eV per atom on average, and a compound carries its elements' errors in proportion.", "The states at the Fermi level are averaged over about 0.1 eV.", "A label such as Ca1 counts that element's sites, in the structure's order.", "The formation energy is relative to fcc Ca, fcc Au and rhombohedral Sb.", "Our list of phases has no other structure of this formula, so none was compared."], "structure": {"cell": {"a": 7.612, "b": 9.443, "c": 16.135}, "sites": [["Ca", "8f", 0.25, 0.25, 0.25], ["Ca", "8g", 0.2332, 0, 0], ["Au", "8i", 0, 0, 0.1683], ["Au", "16m", 0, 0.248, 0.0841], ["Sb", "8i", 0, 0, 0.3368]], "relaxed_in": "r²SCAN", "before_relaxation": {"source": "a calculated one from the Alexandria database", "space_group": "Fmmm", "cell": {"a": 7.619, "b": 9.537, "c": 16.308}, "sites": [["Ca", "8f", 0.25, 0.25, 0.25], ["Ca", "8g", 0.2335, 0, 0], ["Au", "8i", 0, 0, 0.169], ["Au", "16m", 0, 0.2482, 0.0842], ["Sb", "8i", 0, 0, 0.3373]]}}, "values": {"formation_energy_eV_per_atom": -0.803, "energy_above_hull_meV_per_atom": 40, "cohesive_energy_eV_per_atom": 3.63, "band_gap_eV": 0.0, "states_at_fermi_level_per_eV_per_atom": 0.36, "unenhanced_sommerfeld_coefficient_mJ_per_K2_per_mol_of_atoms": 0.84, "density_g_per_cm3": 9.08, "volume_Å3_per_atom": 24.16, "magnetic_order": "none", "formation_energy_with_spin_orbit_eV_per_atom": -0.804, "band_gap_with_spin_orbit_eV": 0.0, "states_at_fermi_level_with_spin_orbit_per_eV_per_atom": 0.36, "dimensions_of_bonding": 3, "is_polar": false, "nearest_neighbours_Å": {"Au–Sb": 2.7, "Au–Au": 2.71, "Ca–Au": 3.24}, "neighbours": {"Ca1": "8 Au (4 at 3.28 and 4 at 3.31 Å), 4 Sb at 3.34 Å and 2 Ca at 3.81 Å", "Ca2": "10 Au (6 at 3.24 and 4 at 3.41 Å), 2 Sb at 3.33 Å and 1 Ca at 3.55 Å", "Au1": "2 Au at 2.71 Å, 1 Sb at 2.72 Å and 6 Ca (2 at 3.24 and 4 at 3.31 Å)", "Au2": "1 Sb at 2.70 Å, 2 Au at 2.71 Å and 6 Ca (2 at 3.24, 2 at 3.28 and 2 at 3.41 Å)", "Sb": "3 Au (2 at 2.70 and 1 at 2.72 Å) and 6 Ca (2 at 3.33 and 4 at 3.34 Å)"}, "lowest_mixture_of_other_formulas": [{"formula": "CaAu2", "space_group": "Imma", "share_of_atoms": 0.5, "formation_energy_eV_per_atom": -0.763, "structure_is_from": "the Materials Project"}, {"formula": "CaAuSb", "space_group": "P6_3mc", "share_of_atoms": 0.5, "formation_energy_eV_per_atom": -0.924, "structure_is_from": "OQMD"}], "energy_above_that_mixture_meV_per_atom": 40}, "notes_on_the_results": {"notes": ["The relaxed crystal is itself among the listed phases, one from Alexandria.", "No lower state came from starting with parallel spins."]}, "run_times": {"relaxation_and_ground_state": ["The learned potential PET-MAD, first guess at the structure, which DFT may not use (12 atoms): 20 s on 4 vCPUs (AMD EPYC).", "r²SCAN single point, 5 runs (12 atoms): from 13 s (128 k-points, light settings) to 37 s (297 k-points) on 4 vCPUs, summing to 1.9 min.", "r²SCAN relaxation (12 atoms, 144 k-points, 5 steps): 13 s on 16 vCPUs (AMD EPYC).", "r²SCAN single point with band energies (12 atoms, 189 k-points, bands at 137 k-points): 20 s on 16 vCPUs (AMD EPYC).", "r²SCAN single point with density of states (12 atoms, 63 k-points, 504-point k-mesh for the density of states): 20 s on 16 vCPUs (AMD EPYC).", "r²SCAN+SOC single point with density of states (12 atoms, 63 k-points, 504-point k-mesh for the density of states): 41 s on 16 vCPUs (AMD EPYC).", "Together these used 34 vCPU-minutes."]}}